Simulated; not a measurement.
{"formula": "Mg2SnO4", "space_group": "P4_122", "property": "core-level shift in X-ray photoemission", "of": {"line": "Sn 3d", "reference": "white tin, in space group 141"}, "method": {"name": "r²SCAN without spin–orbit coupling, with a core electron taken out of one atom in a supercell of 56 atoms, and the valence electrons relaxed (ΔSCF). Our own script subtracts the reference crystal's result", "program": "VASP 6.6.1, with our DFT code and pydefect 0.10.1 for a charged supercell's images", "known_error": "In our tests on 16 lines of oxides with a gap, 11 shifts were 0.4 to 1.5 eV above the measured ones, by 1.1 on average, and the others, which were Ti's and those of the narrow-gap Bi₂O₂Se, were up to 0.8 below them."}, "notes": ["The hole leaves the supercell charged. The screening part includes a correction of +0.73 eV for its periodic images, with the electrons' permittivity of 3.3 that our DFT code gives in r²SCAN.", "Counted from the valence band's top, as the known error's measurements of such crystals are too, a shift tells as much of that top as of the atom's charge. Counted from the Fermi level, as most spectra are, the line would lie higher by up to that top's real distance from the conduction band. The top is r²SCAN's, whose error differs between kinds of state, so a small shift between two crystals with unlike tops may be the functional's.", "A positive shift is a higher binding energy than the reference's. The initial-state part is from the level's depth in the ground state, and the screening part is positive where the hole is screened less well than in the reference. Satellites, vibrations and surfaces are left out.", "The level's depth is from the crystal's own cell, and the screening part from two runs of the supercell with the same settings, with the hole and without. There the hole's atom is a species of its own, and the others may have softer PAW files.", "The reference was calculated at its measured structure.", "The remaining notes are on the crystal's structure and ground state.", "The gap in r²SCAN is typically 20 to 30% too narrow, by our tests."], "structure": {"cell": {"a": 6.113, "c": 8.635}, "sites": [["Mg", "4a", 0, 0.2326, 0], ["Mg", "4c", 0.251, 0.251, 0.375], ["Sn", "4b", 0.5, 0.2343, 0], ["O", "8d", 0.0132, 0.2532, 0.7578], ["O", "8d", 0.2552, 0.4782, 0.9905]], "relaxed_in": "r²SCAN", "starting_structure": "a calculated one from the Alexandria database"}, "values": {"binding_energy_from_the_valence_band_top_eV": 484.1, "binding_energy_shift_eV": -0.8, "initial_state_part_eV": -2.83, "screening_part_eV": 2.03, "counted_from": "the valence band's top", "reference_counted_from": "the Fermi level"}, "ground_state": {"method": "r²SCAN", "program": "our DFT code", "energy_above_hull_meV_per_atom": 0, "magnetic_order": "none"}, "run_times": {"this_property": ["Our DFT code, r²SCAN DFPT permittivity and Born charges with their ground state (28 atoms, 36 k-points, further k-points of its own for the field's response): 17 s on 16 vCPUs (AMD EPYC).", "pydefect, image-charge correction: 3 s on 4 vCPUs (AMD EPYC).", "Its runs, timed or not, include those on its reference."]}}